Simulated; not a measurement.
{"formula": "NbCrP", "space_group": "Pnma", "property": "relaxed structure and formation energy", "method": {"name": "r²SCAN", "program": "dft", "known_error": "On magnetic metals in our tests, it missed measured formation enthalpies by 0.08 eV per atom and volumes by 2% on average. Its competing phases and elements may have used any of our builds. Put on one zero, their energies agreed within 0.13 meV per atom in nine of ten, but about one magnetic run in fifty ended in another state."}, "notes": ["A learned potential took the relaxation's first steps, and DFT finished it. No distortion of lower symmetry was looked for, except any that an order of spins or orbitals brings, so the crystal may be unstable against one.", "The hull is built from a list of measured and predicted phases of these elements, in the same method. Most of those were relaxed by a learned potential and then loosely by DFT, which in a few left the potential's cell as it was.", "In our tests the cohesive energies of 22 transition metals missed by 0.4 eV per atom on average, and a compound carries its elements' errors in proportion.", "The states at the Fermi level are averaged over about 0.1 eV.", "The formation energy is relative to bcc Nb, antiferromagnetic bcc Cr and black P (measured enthalpies usually start from red P or else from white P, which lies higher).", "Our list of phases has no other structure of this formula, so none was compared.", "r²SCAN puts the magnetic metals Cr, Fe and Co too low in energy beside many of their compounds, so one that has been made can seem unstable, most of all where that element is among its competing phases. In our tests, the formation energies of CoSb, Co₂P, Zr₂Co, HfCo₂, FeGe, FeSi and Cr₃Si lay about 0.1 to 0.2 eV per atom above measured ones, but those of Pt's alloys with Cr or Fe (CrPt₃, FePt, FePt₃ and Fe₃Pt) lay about as far below.", "r²SCAN can give a metal moments that are too large, or that the real one lacks, and can choose the wrong order."], "values": {"formation_energy_eV_per_atom": -0.763, "energy_above_hull_meV_per_atom": 0, "cohesive_energy_eV_per_atom": 5.2, "band_gap_eV": 0.0, "states_at_fermi_level_per_eV_per_atom": 0.36, "unenhanced_sommerfeld_coefficient_mJ_per_K2_per_mol_of_atoms": 0.85, "density_g_per_cm3": 7.14, "volume_Å3_per_atom": 13.64, "magnetic_order": "ferromagnetic", "kind_of_order_is_decided_in_this_method": true, "net_moment_μB_per_formula_unit": 1.87, "dimensions_of_bonding": 3, "is_polar": false, "nearest_neighbours_Å": {"Cr–P": 2.33, "Nb–P": 2.6}, "neighbours": {"Nb": "5 P (2 at 2.60, 2 at 2.61 and 1 at 2.70 Å), 6 Cr at 2.83 to 2.99 Å and 4 Nb (2 at 3.14 and 2 at 3.33 Å)", "Cr": "4 P (2 at 2.33, 1 at 2.40 and 1 at 2.41 Å), 2 Cr at 2.68 Å and 6 Nb at 2.83 to 2.99 Å [CrP₄ tetrahedron, angles 97 to 120°]", "P": "4 Cr (2 at 2.33, 1 at 2.40 and 1 at 2.41 Å) and 5 Nb (2 at 2.60, 2 at 2.61 and 1 at 2.70 Å)"}, "lowest_mixture_of_other_formulas": [{"formula": "NbP", "space_group": "I4_1md", "share_of_atoms": 0.667, "formation_energy_eV_per_atom": -1.107, "structure_is_from": "the Materials Project"}, {"formula": "Cr", "share_of_atoms": 0.333}], "energy_above_that_mixture_meV_per_atom": -25}, "structure": {"cell": {"a": 6.272, "b": 3.529, "c": 7.395}, "sites": [["Nb", "4c", 0.0303, 0.25, 0.1733], ["Cr", "4c", 0.1429, 0.25, 0.5619], ["P", "4c", 0.2693, 0.25, 0.8702]], "relaxed_in": "r²SCAN", "before_relaxation": {"source": "a calculated one from the Materials Project", "space_group": "Pnma", "cell": {"a": 6.288, "b": 3.536, "c": 7.421}, "sites": [["Nb", "4c", 0.0301, 0.25, 0.1733], ["Cr", "4c", 0.143, 0.25, 0.5622], ["P", "4c", 0.2699, 0.25, 0.8706]]}}, "notes_on_the_results": {"notes": ["Through its 5 P, Nb shares edges with 6 Nb and 6 Cr, and corners with 8 Nb (Nb–P–Nb 137 to 138°) and 8 Cr. Through its 4 P, Cr shares edges with 6 Nb and 2 Cr, and corners with 8 Nb and 8 Cr (Cr–P–Cr 99 to 131°).", "The relaxed crystal is itself among the listed phases, one from the Materials Project, and the Materials Project or the COD lists a sample in its space group."]}, "run_times": {"relaxation_and_ground_state": ["r²SCAN single point, 2 runs (12 atoms): 11 s (60 k-points, spin-polarised) and 11 s (270 k-points, light settings) on 4 vCPUs (AMD EPYC).", "r²SCAN single point, 26 runs (spin-polarised): from 4 s (12 atoms, 240 k-points, light settings) to 59 s (48 atoms, 90 k-points, light settings) on 16 vCPUs, summing to 6.7 min.", "r²SCAN relaxation, 4 runs (spin-polarised): from 11 s (12 atoms, 270 k-points, 7 steps) to 52 s (24 atoms, 144 k-points, 8 steps) on 16 vCPUs (AMD EPYC), summing to 1.9 min.", "r²SCAN single point (12 atoms, 270 k-points, spin-polarised, light settings): 27 s on 16 vCPUs (AMD EPYC).", "r²SCAN single point with band energies (12 atoms, 540 k-points, bands at 254 k-points, spin-polarised): 17 s on 16 vCPUs (AMD EPYC).", "Together these used 2.5 vCPU-hours."]}}